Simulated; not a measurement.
{"formula": "Sc6RuSn2", "space_group": "P-62m", "property": "Mössbauer parameters", "of": {"nucleus": "99Ru"}, "method": {"name": "r²SCAN", "program": "dft", "known_error": "In our tests its isomer shifts missed 11 measured ones by 0.06 mm/s on average, of a range of 1.9."}, "notes": ["The parameters are for atoms at rest. Velocities are for the γ ray of 89.4 keV. The coupling is eQVzz, for the excited level's tabulated quadrupole moment Q of +231 mb (Stone, IAEA, INDC(NDS)-0833, 2021).", "The hyperfine field rests on the calculated magnetic order, leaves out its orbital and dipolar parts, which can be as large, and isn't given as a value. In our tests on two oxides, with parallel spins, it was 0.9 and 2.9 times the measured one.", "The isomer shift is against Ru metal, from the density at the nucleus by a straight line that is fitted to the measured shifts of 11 sites. Four of those are complex ions, which we calculated in salts of our own choice. We haven't compared this nucleus's calculated couplings with measured ones.", "Spin–orbit coupling is left out, which can move the gradients at and beside Sn. In our tests it moved some heavy elements' by next to nothing, and Bi's in Bi₂Se₃ by over half.", "The gradients are those of the magnetic state, whose order, uneven filling of the orbitals or slight distortion can give a site a gradient or an asymmetry that the structure's symmetry forbids."], "caution": "The crystal's structure or ground state is in some doubt; see the notes after the results.", "values": {"sites": {"Ru": {"isomer_shift_mm_per_s": 0.29, "quadrupole_coupling_mm_per_s": 0.64, "Vzz_1e21_V_per_m2": 8.24, "asymmetry": 0, "Vzz_axis": "along c", "contact_hyperfine_field_T": null}}}, "structure": {"cell": {"a": 7.662, "c": 3.987}, "sites": [["Sc", "3f", 0.3982, 0, 0], ["Sc", "3g", 0.7622, 0, 0.5], ["Ru", "1a", 0, 0, 0], ["Sn", "2d", "1/3", "2/3", 0.5]], "relaxed_in": "r²SCAN", "starting_structure": "a calculated one from the Alexandria database"}, "ground_state": {"method": "r²SCAN", "program": "dft", "energy_above_hull_meV_per_atom": 32, "magnetic_order": "ferromagnetic"}, "notes_on_the_results": {"notes": ["At Ru the calculation gives a contact hyperfine field of −1.0 T, counted as positive along the crystal's net spin moment.", "By Löwdin's projections, Ru's d orbitals hold 7.58 electrons, and dxy + dx²−y² − (dxz + dyz)/2 − dz² is −0.07, with z along the axis of Vzz. These counts move charge from anions to cations, so they compare only between sites with like neighbours, and to about 0.03 electron. A positive imbalance makes Vzz more positive, but uneven p orbitals, which aren't counted, often outweigh it.", "The remaining notes are on the crystal's structure and ground state.", "DFT often gives a metal weak moments that the real one lacks, so this one's may not be real."]}, "run_times": {"this_property": ["r²SCAN single point with electric field gradients, 2 runs (9 atoms, spin-polarised): 53 s (1,296 k-points) and 87 s (2,541 k-points) on 16 vCPUs (AMD EPYC).", "r²SCAN single point (9 atoms, 637 k-points, spin-polarised): 39 s on 16 vCPUs (AMD EPYC).", "Together these used 48 vCPU-minutes."]}}